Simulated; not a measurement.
{"formula": "Sr3Ag5In6", "space_group": "Pmmn", "property": "electric field gradients and quadrupole couplings", "method": {"name": "r²SCAN", "program": "dft", "known_error": "In our tests on 74 crystals, 83 quadrupole couplings of various elements lay typically 10% from the measured ones, and within 25% four times in five, though small ones can be far off."}, "notes": ["The gradients are for atoms at rest. Vzz is the tensor's principal value of largest size. A coupling is the size of eQVzz/h, for the isotope's tabulated quadrupole moment Q (Stone, IAEA, INDC(NDS)-0833, 2021). A site's number counts its element's sites in the structure's order.", "Spin–orbit coupling is left out, which can move the gradients at and beside In. In our tests it moved some heavy elements' by next to nothing, and Bi's in Bi₂Se₃ by over half."], "caution": "Some of these results are doubtful; see the notes after them.", "structure": {"origin_choice": 2, "cell": {"a": 4.733, "b": 14.148, "c": 10.378}, "sites": [["Sr", "2a", 0.25, 0.25, 0.2349], ["Sr", "4e", 0.25, 0.5521, 0.2578], ["Ag", "2a", 0.25, 0.25, 0.7172], ["Ag", "4e", 0.25, 0.1349, 0.9526], ["Ag", "4e", 0.25, 0.5914, 0.639], ["In", "2b", 0.25, 0.75, 0.0804], ["In", "2b", 0.25, 0.75, 0.4648], ["In", "4e", 0.25, 0.1016, 0.5153], ["In", "4e", 0.25, 0.5709, 0.9145]], "relaxed_in": "r²SCAN", "starting_structure": "a calculated one from the Alexandria database"}, "values": {"sites": {"Sr1": {"Vzz_1e21_V_per_m2": 2.74, "asymmetry": 0.41, "isotope": "87Sr", "quadrupole_coupling_size_MHz": 20.2, "highest_NQR_line_MHz": 3.32}, "Sr2": {"Vzz_1e21_V_per_m2": 3.35, "asymmetry": 0.31, "isotope": "87Sr", "quadrupole_coupling_size_MHz": 24.7, "highest_NQR_line_MHz": 4.09}, "Ag1": {"Vzz_1e21_V_per_m2": 1.61, "asymmetry": 0.38}, "Ag2": {"Vzz_1e21_V_per_m2": 8.86, "asymmetry": 0.28}, "Ag3": {"Vzz_1e21_V_per_m2": 4.16, "asymmetry": 0.46}, "In1": {"Vzz_1e21_V_per_m2": 9.92, "asymmetry": 0.11, "Vzz_axis": "along c", "isotope": "115In", "quadrupole_coupling_size_MHz": 185, "highest_NQR_line_MHz": 30.8}, "In2": {"Vzz_1e21_V_per_m2": -2.8, "asymmetry": 0.24, "Vzz_axis": "along b", "isotope": "115In", "quadrupole_coupling_size_MHz": 52.3, "highest_NQR_line_MHz": 8.68}, "In3": {"Vzz_1e21_V_per_m2": -11.2, "asymmetry": 0.67, "Vzz_axis": "along c", "isotope": "115In", "quadrupole_coupling_size_MHz": 210, "highest_NQR_line_MHz": 33.7}, "In4": {"Vzz_1e21_V_per_m2": -6.55, "asymmetry": 0.35, "Vzz_axis": "at 34° to its shortest bond (to Ag)", "isotope": "115In", "quadrupole_coupling_size_MHz": 122, "highest_NQR_line_MHz": 20.2}}}, "ground_state": {"method": "r²SCAN", "program": "dft", "energy_above_hull_meV_per_atom": 31, "magnetic_order": "none"}, "notes_on_the_results": {"notes": ["At In3, a coarser mesh of k-points changes the gradient by 9%.", "By Löwdin's projections, In1's p orbital along the axis of Vzz holds 0.74 electrons, and the two across it 0.87 each on average; In3's p orbital along the axis of Vzz holds 0.94 electrons, and the two across it 0.69 each on average; In4's p orbital along the axis of Vzz holds 0.84 electrons, and the two across it 0.76 each on average. These counts move charge from anions to cations, so they compare only between sites with like neighbours, and to about 0.03 electron. In our tests such counts followed large changes of a gradient, but not always those of about 10%.", "At Sr1, Sr2, Ag1, Ag2 and Ag3, a coarser mesh of k-points may change the gradient by up to a quarter, or by 0.04 × 10²¹ V/m² where it is small."]}, "run_times": {"this_property": ["r²SCAN single point with electric field gradients, 2 runs (28 atoms): 35 s (72 k-points) and 70 s (144 k-points) on 16 vCPUs (Intel Xeon).", "r²SCAN single point (28 atoms, 144 k-points): 65 s on 16 vCPUs (Intel Xeon).", "Together these used 45 vCPU-minutes."]}}